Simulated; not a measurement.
{"formula": "BaPtO3", "space_group": "P6_3mc", "property": "lattice thermal conductivity", "of": {"temperature_K": 600}, "method": {"name": "the phonons' Boltzmann equation with three-phonon, four-phonon and isotope scattering, and wave-like tunnelling between branches, on forces from r²SCAN", "program": "The DFT code, phono3py 4.13 and FourPhonon 1.3, with our own scripts for the force constants", "known_error": "In our test of r²SCAN near 300 K on 44 crystals that are bonded in three dimensions, it lay typically 13% above single crystals' measured values and 50% above polycrystals', and one in ten was off by a factor of 2."}, "notes": ["The crystal is taken as perfectly ordered, and any mixing of its elements on one kind of site, as in a solid solution, would usually lower the conductivity, and greatly if their masses differ widely.", "The conductivity is a mean over directions, for the perfect lattice as it is at 0 K, whether or not that survives to this temperature.", "The force constants were fitted to the forces in 96 randomly displaced supercells, with Born charges found by perturbation theory with r²SCAN.", "The strongest bonds set the cubic forces' share, which says little of a loosely held atom.", "The carriers' medians are weighted by the heat that each mode carries, and that of the free path needn't be the product of the other two. These medians follow whichever modes still carry the heat, so more scattering can raise them.", "The carriers' speed along a direction is only its part that way, and the figures that name no direction are of the mean.", "Branches are counted from the lowest at each wavevector.", "The phonons' mesh has 891 wavevectors, and a listed mode's share of the heat is that of all its equivalent wavevectors together. The modes nearest Γ also stand for the longer waves that the mesh misses, so their shares, and those of the lowest frequencies, depend on the mesh. The four-phonon rates are sampled at random, so the lifetime and share of a mode that is scattered mostly that way can be far off.", "Tunnelling between branches is in the conductivity, and is left out of the shares of the heat and of the medians.", "Wavevectors q are in the reciprocal axes of the conventional cell.", "The values leave out spin–orbit coupling.", "The remaining notes are on the crystal's structure and ground state.", "In our tests on compounds of Rh, Ir, Pd, Pt or Au with oxygen or a halogen, the gap in r²SCAN was typically 30 to 50% narrower than HSE06's, which may itself be too wide.", "With spin–orbit coupling a gap in r²SCAN is usually too narrow, so it needn't be nearer the real one than the gap without."], "caution": "The crystal's structure or ground state is in some doubt; see the notes after the results.", "structure": {"cell": {"a": 5.703, "c": 5.557}, "sites": [["Ba", "2b", "1/3", "2/3", 0], ["Pt", "2a", 0, 0, 0.1271], ["O", "6c", 0.1502, 0.8498, 0.3757]], "relaxed_in": "r²SCAN", "starting_structure": "a calculated one from the Alexandria database"}, "values": {"conductivity_W_per_m_K": 4.8, "conductivity_by_axis_W_per_m_K": {"a": 1.1, "b": 1.1, "c": 12}, "isotopically_pure_conductivity_W_per_m_K": 4.9, "conductivity_in_100_nm_grains_W_per_m_K": 4.3, "conductivity_by_axis_within_one_100_nm_grain_W_per_m_K": {"a": 1.0, "b": 1.0, "c": 11}, "frequency_below_which_heat_is_carried_in_100_nm_grains_cm-1": {"50%": 168, "90%": 317}, "percent_of_heat_by_the_lowest_three_branches_in_100_nm_grains": 26, "lattice_thermal_diffusivity_mm2_per_s": 1.9, "isochoric_heat_capacity_MJ_per_m3_K": 2.48, "heat_carriers": {"median_free_path_nm": 9.8, "median_speed_km_per_s": 4.4, "median_lifetime_ps": 2.2, "percent_of_heat_capacity_that_carries_half_the_heat": 3.6}, "heat_carriers_along_the_best_direction": {"median_speed_km_per_s": 4.8, "median_lifetime_ps": 2.1, "percent_of_heat_capacity_that_carries_half_the_heat": 2.8}, "heat_carriers_along_the_worst_direction": {"median_speed_km_per_s": 1.5, "median_lifetime_ps": 4.2, "percent_of_heat_capacity_that_carries_half_the_heat": 0.71}, "frequency_below_which_heat_is_carried_cm-1": {"50%": 158, "90%": 306}, "percent_of_heat_by_frequency_cm-1": {"0 to 50": 20, "50 to 100": 13, "100 to 150": 10, "150 to 200": 16, "200 to 250": 10, "250 to 300": 19, "300 to 350": 6, "350 to 400": 2, "over 400": 4}, "percent_of_heat_by_branch": {"1": 10, "2": 8, "3": 10, "4": 1, "5": 1, "6": 1, "7 to 30": 68}, "modes_that_carry_the_most_heat": [{"branch": 3, "at": "q = (0, 0, 1/11)", "equivalent_wavevectors": 2, "frequency_cm-1": 29, "speed_km_per_s": 5.1, "lifetime_ps": 49, "percent_of_heat": 2.4}, {"branch": 14, "at": "q = (1/3, 1/9, 3/11)", "equivalent_wavevectors": 24, "frequency_cm-1": 282, "speed_km_per_s": 4.8, "lifetime_ps": 6.0, "percent_of_heat": 2.2}, {"branch": 14, "at": "q = (1/3, 2/9, 3/11)", "equivalent_wavevectors": 24, "frequency_cm-1": 282, "speed_km_per_s": 4.9, "lifetime_ps": 4.4, "percent_of_heat": 1.7}, {"branch": 13, "at": "q = (2/9, 1/9, 5/11)", "equivalent_wavevectors": 24, "frequency_cm-1": 223, "speed_km_per_s": 5.9, "lifetime_ps": 2.7, "percent_of_heat": 1.7}, {"branch": 14, "at": "q = (2/9, 1/9, 3/11)", "equivalent_wavevectors": 24, "frequency_cm-1": 282, "speed_km_per_s": 4.8, "lifetime_ps": 4.5, "percent_of_heat": 1.6}, {"branch": 13, "at": "q = (1/3, 1/9, 5/11)", "equivalent_wavevectors": 24, "frequency_cm-1": 222, "speed_km_per_s": 6.0, "lifetime_ps": 2.3, "percent_of_heat": 1.4}, {"branch": 1, "at": "q = (2/9, 1/9, 1/11)", "equivalent_wavevectors": 24, "frequency_cm-1": 38, "speed_km_per_s": 4.4, "lifetime_ps": 3.7, "percent_of_heat": 1.4}, {"branch": 3, "at": "q = (1/9, 0, 1/11)", "equivalent_wavevectors": 12, "frequency_cm-1": 34, "speed_km_per_s": 4.0, "lifetime_ps": 6.4, "percent_of_heat": 1.3}], "heat_capacity_weighted_anharmonic_linewidth_percent_of_frequency": 3.3, "cubic_forces_at_classical_thermal_displacements_percent_of_harmonic": 21, "four_phonon_percent_of_heat_carrying_phonons_scattering": 18, "tunnelling_percent_of_conductivity": 6}, "ground_state": {"method": "r²SCAN", "program": "dft", "energy_above_hull_meV_per_atom": 23, "magnetic_order": "none"}, "notes_on_the_results": {"notes": ["The conductivity would be 25% higher without four-phonon scattering, and 3% lower in the relaxation-time approximation.", "Our own correction for the longest sound waves, which phono3py's mesh samples poorly, gives 3% of the conductivity.", "The grains' walls are taken to scatter every phonon. The conductivity in grains includes 0.27 W/(m K) of tunnelling, which was calculated again with the walls' scattering added to the modes' widths. The values by axis within one grain include tunnelling.", "Tunnelling isn't calculated again for the mean values without four-phonon scattering and with one isotope of each element, but is held at 0.27 W/(m K).", "By the fitted force constants, the lowest optical mode at Γ is 74 cm⁻¹, moving the atoms mostly along c, with 64% of its kinetic energy on Ba and 30% on Pt; and the lowest mode of the waves that double the cell, at M, is 25 cm⁻¹, moving the atoms mostly along c, with 78% of its kinetic energy on Pt and 19% on O. Under 40 cm⁻¹ the fit can be off by tens of cm⁻¹, and can hide a weak instability. A mode can be low because its atoms are heavy, so these shares needn't show which atom is held most loosely.", "A separate calculation of its harmonic spectrum, by frozen waves, found no imaginary mode at its own wavevectors.", "The remaining notes are on the crystal's structure and ground state.", "The crystal lies 23 meV per atom above another structure of this formula, one built by analogy with a form of BaMnO₃, in space group P6_3cm."]}, "run_times": {"this_property": ["Drawing of randomly displaced supercells: 1 s on 4 vCPUs (Intel Xeon).", "r²SCAN single point, 68 runs: from 15 s (30 atoms, 9 k-points) to 37 s (30 atoms, 18 k-points) on 4 vCPUs, summing to 28 min.", "r²SCAN single point, 32 runs: from 11 s (50 atoms, 2×2×2 k-mesh) to 18 s (50 atoms, 9 k-points) on 16 vCPUs (AMD EPYC), summing to 6.9 min.", "r²SCAN DFPT permittivity and Born charges with their ground state (10 atoms, 5×5×5 k-mesh, further k-points of its own for the field's response): 10 s on 16 vCPUs (AMD EPYC).", "phono3py and FourPhonon, phonon Boltzmann transport with three-phonon scattering and randomly sampled four-phonon processes, after a fit of force constants to given forces (10 atoms, 891 three-phonon q-points): 2.1 min on 16 vCPUs (AMD EPYC).", "Together these used 4.3 vCPU-hours."]}}